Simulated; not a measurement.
{"material": "amorphous Al₇₈Si₂₂ oxide", "nominal_atomic_percent": {"Al": 29.89, "O": 61.69, "Si": 8.43}, "how_its_cells_were_made": "The learned potential PET-MAD-S 1.6 cooled 6 melts of about 100 atoms (starting temperature 3600 to 4400 K) at 79 to 97 K/ps, with its pressure corrected to DFT's, to 45% of their starting temperature, and then to 300 K in a few ps. VASP, in r²SCAN+rVV10 without spin, then relaxed each glass's atoms and volume at 0 K. Springs kept the hot anions from pairing. So fast a quench leaves more disorder than a real glass has, and the composition may really crystallise or unmix.", "cell": "Number 1 of 6. One cell's values scatter about the glass's.", "atoms_in_the_cell": {"Al": 30, "O": 61, "Si": 8}, "structure": {"method": "A learned potential's quench, last relaxed in r²SCAN+rVV10 by our DFT code.", "cubic_cell_side_angstrom": 10.284, "positions_angstrom": {"Al": [[5.09, 1.92, 9.43], [8.22, 3.99, 7.43], [7.34, 10.09, 8.99], [1.88, 9.83, 7.53], [1.22, 3.78, 2.16], [0.23, 1.94, 0.09], [6.79, 6.31, 2.45], [9.67, 1.27, 7.52], [7.58, 2.77, 9.78], [4.35, 8.77, 9.15], [2.45, 1.31, 9.48], [2.93, 6.5, 7.41], [0.59, 7.02, 8.79], [9.53, 7.92, 3.67], [0.88, 6.97, 1.58], [5.14, 4.66, 4.74], [3.97, 0.3, 5.15], [6.3, 1.9, 6.23], [1.8, 9.71, 1.83], [8.61, 9.22, 6.08], [5.04, 9.12, 1.95], [2.57, 2.96, 4.31], [5.49, 9.09, 6.78], [10.24, 3.39, 5.04], [0.96, 0.3, 4.83], [6.54, 6.52, 6.82], [2.19, 4.66, 10.03], [8.1, 5.11, 4.47], [6.98, 5.67, 9.88], [2.09, 5.89, 4.18]], "O": [[8.81, 3.52, 3.79], [1.7, 6.23, 6.0], [3.66, 4.54, 0.57], [9.53, 2.93, 6.67], [1.57, 3.0, 9.81], [3.89, 2.38, 8.22], [7.07, 2.64, 7.6], [3.16, 10.05, 8.79], [3.52, 4.61, 4.13], [9.7, 7.77, 5.54], [4.87, 8.43, 0.44], [3.86, 5.0, 7.37], [7.09, 1.32, 4.81], [8.2, 0.09, 7.47], [7.72, 3.19, 1.25], [1.33, 8.21, 7.79], [7.44, 5.1, 6.21], [5.78, 3.48, 9.86], [5.27, 6.39, 5.43], [3.6, 10.25, 2.23], [3.18, 7.23, 3.96], [8.11, 4.44, 9.17], [6.25, 10.14, 2.66], [2.53, 3.06, 6.1], [10.08, 0.07, 6.1], [5.55, 7.57, 2.96], [0.69, 6.77, 3.34], [5.07, 2.83, 2.13], [8.31, 9.34, 4.27], [9.79, 6.21, 7.67], [0.92, 2.0, 4.51], [9.14, 1.9, 9.3], [1.2, 4.27, 3.86], [2.0, 8.17, 1.11], [2.48, 2.6, 2.38], [2.42, 10.2, 5.86], [10.06, 7.05, 0.02], [5.14, 0.58, 6.46], [5.14, 3.3, 5.93], [1.31, 0.63, 0.57], [6.33, 6.4, 8.5], [9.74, 5.16, 5.33], [1.25, 5.22, 1.18], [1.04, 0.96, 8.22], [4.79, 8.97, 5.04], [2.0, 5.97, 8.89], [6.64, 1.18, 9.8], [0.98, 9.66, 3.39], [8.43, 9.15, 9.91], [5.84, 9.41, 8.46], [9.52, 8.37, 1.96], [7.63, 6.89, 0.83], [8.23, 6.6, 3.51], [7.04, 8.19, 6.41], [6.02, 5.31, 1.15], [4.1, 7.88, 7.54], [10.16, 2.79, 1.65], [3.86, 1.62, 4.01], [3.87, 1.57, 0.38], [8.56, 1.1, 2.68], [6.48, 4.9, 3.67]], "Si": [[4.67, 7.5, 4.35], [8.68, 2.67, 2.38], [8.82, 7.98, 0.59], [3.79, 3.45, 6.98], [5.09, 4.0, 0.98], [3.84, 1.69, 2.17], [7.48, 0.31, 3.6], [0.05, 6.41, 6.18]]}}, "density": {"method": "The volume that VASP's r²SCAN+rVV10 gave after the learned potential's quench.", "known_error": "It was 4% from the measured density (root mean square) in 45 oxide glasses and dense films.", "g_per_cm3": 3.07}, "thermal_conductivity": {"method": "Calculated by the harmonic theory of Allen and Feldman, in r²SCAN+rVV10 without spin, by our plane-wave PAW DFT code. That relaxed the cell's atoms again at its volume, to 0.003 eV/Å, and found its force constants by perturbation theory, at 500 eV and Γ. They were interpolated to 4×4×4 wavevectors, with the long-ranged forces of the Born charges. A mode's diffusivity sums its couplings to the others by the heat flux, and we gave that sum's delta function a Gaussian's standard deviation of 1.6 meV, which is four spacings of the lower half of the modes. The modes have Bose–Einstein statistics, and the structure is frozen at every temperature. Anharmonicity, the long free paths of sound waves, any electrons' heat and a film's interfaces are left out.", "known_error": "It usually reads low, and it failed its check on films. For about 55 bulk oxide glasses at room temperature, it gave a median 0.8 of the measured value, and 0.65 to 1.1 for eight in ten. About a quarter of those were measured as diffusivities, which we multiplied by our own heat capacities. For 19 oxide and nitride films the median was 0.8 too, but that range was 0.5 to 1.6, and it predicted the changes between one laboratory's films no better than assuming none. In–Zn and In–Ga–Zn oxides read 0.45 to 0.75, and no oxide of Hf or Zr could be checked. Other temperatures are nearly unchecked, and the cold values can be much lower still, as Si₃N₄'s was at 100 K.", "at_300_k_w_per_m_k": 1.42, "along_x_y_and_z_at_300_k_w_per_m_k": [1.4, 1.45, 1.42], "by_temperature_w_per_m_k": {"100 K": 0.563, "150 K": 0.876, "200 K": 1.11, "250 K": 1.29, "300 K": 1.42, "400 K": 1.59, "500 K": 1.69, "600 K": 1.75}}, "dielectric_response": {"method": "Perturbation theory in r²SCAN+rVV10 by our DFT code, on a shifted 2×2×2 mesh, with the ions' part from the harmonic modes at Γ. One soft mode can dominate that part in a cell.", "known_error": "These weren't themselves checked against measurements. In 356 oxide cells both constants were a median 2% above those of a method in VASP, whose static constant erred by about 25% against measured oxides. That one was 1.6 to 1.8 times too high for five of nine films with much La or Zr, and only 0.4 to 0.6 of the four highest measured constants, those of Nb₂O₅, SrTa₂O₆, LaLuO₃ and a bismuth borate.", "electronic_dielectric_constant": 2.74, "static_dielectric_constant": 8.61, "mean_born_charges_e": {"Al": 2.8, "O": -1.8, "Si": 3.24}}, "run_times": ["r²SCAN+rVV10 relaxation, perturbation theory with a field and Allen–Feldman sums in our DFT code (99 atoms): 347 s on 16 vCPUs (AMD EPYC)."]}